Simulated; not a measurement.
{"material": "amorphous SiO₂/largely crystalline HfO₂ with an oxide layer of 50% Cs and 50% Hg", "family": "dipole layers between amorphous silica and largely crystalline hafnia", "design": {"dopant": "Hg", "codopant": "Cs", "share": 50}, "added_cations_1e14_per_cm2": {"Cs": 3.63, "Hg": 3.63}, "method": "Learned potentials made this structure. NEP89 quenched the two films, and PET-MAD relaxed them, and then, with every mass set to 25 u, melted the middle of the stack at 5000 K, held it at 3200 K for 4.5 ps, cooled it to 1400 K in 9 ps and then to 100 K, and relaxed it. r²SCAN at 500 eV (PAW, Γ point, dipole correction) then relaxed it for up to 12 steps, towards 0.12 eV/Å. Atoms tagged 0 stayed where the potentials put them, and those tagged 2 moved as one body. The undoped stacks' and crystalline oxides' values were calculated beforehand in the DFT code, with the same PAW files. A threshold shift is the vacuum step of a blank, which is the same stack with a layer of HfO₂, less this stack's.", "check_against_measurements": "This method missed its check: for six elements, differences between mean shifts were 0.32 V off, where 0.25 was allowed and predicting no change gives 0.44. That supports a large change's direction, and not its size. The other quantities are unchecked. No measured shift was compared for Cs. No measured shift was compared for Hg.", "limits": "There is no silicon channel, gate metal or fixed charge, and the layer was put at the interface by hand. The potentials have no explicit long-range electrostatics. PET-MAD's energies favour large dipoles more than r²SCAN's do, so it probably exaggerates differences between layers. The slab's free faces can set its gap. The melt's height is fixed by an assumed volume for each oxide, which the added thickness mostly repeats.", "note": "This is one small glass. Its step scatters from glass to glass by 0.6 to 1.2 V, depending on the layer, so only the mean of many is a prediction. A state's shares are as the DFT code divides it among the atoms, and another division would give other shares.", "zero_of_the_shifts": "The blank only adds HfO₂ to HfO₂, which should shift nothing, yet its vacuum step lies 0.26 ± 0.05 V from that of the stack with no layer, for an unknown cause. So the zero of these shifts is unsure by about that much, and those from the blank were mostly more negative than the measured ones.", "threshold_shift_of_all_cells_V": {"mean": -1.656, "standard_error": 0.107, "cells": 99, "mean_from_the_stack_with_no_layer": -1.392}, "r2SCAN": {"vacuum_step_hafnia_less_silica_eV": 1.499, "slab_gap_eV": 0.947, "highest_filled_state_shares": {"O": 0.94, "Si": 0.0, "Hf": 0.04, "Hg": 0.01, "Cs": 0.0}, "lowest_empty_state_shares": {"O": 0.47, "Si": 0.04, "Hf": 0.01, "Hg": 0.46, "Cs": 0.01}, "threshold_shift_V": -3.092, "largest_force_left_eV_per_angstrom": 1.002, "dopants": {"Cs": {"effective_coordination_number": 4.18, "oxygen_bond_angstrom": 2.96, "share_of_its_oxygens_on_Si": 0.59, "share_of_its_oxygens_on_Hf": 0.47}, "Hg": {"effective_coordination_number": 3.45, "oxygen_bond_angstrom": 2.194, "share_of_its_oxygens_on_Si": 0.5, "share_of_its_oxygens_on_Hf": 0.57}}, "Si_O_Si_bridges": 44, "oxygens_on_one_Si": 8, "O_O_bonds": 0}, "structure_from_the_learned_potentials": {"cell_angstrom": [10.5, 10.5, 30.0], "elements": "O O O Si O O Si O O Si Si Si O O Si Si O Si O Si O Si Si Si O O Si O Si O O O Si Si O O Si O O Si O O Si O O O O O O O O O O Si O Si Si O O Si O O O O O O O O Si O O O O O O O Hf Hf Hf Hf Hf Hf O Hf O Hf O O O O Hf O Hf O O O Hf O O Hf O O O O O O Hf Hf O O O O Hf Hf O O O O O O O O O O Hf O O O O O Hf Hf Hf Hf O Hf O Hf O O O O O Hf Hg Hg Cs O Cs O O Hg Hg O O Cs O Cs", "tags": "10010000100000111011110111110010001010000100001011110011000110000111010121122221211111121222112222112211111121212121211121222121221122221212122111111111111111", "positions_angstrom": [[1.356, 10.145, 12.982], [1.394, 6.51, 7.56], [8.62, 4.161, 5.303], [10.016, 8.094, 10.979], [8.257, 10.079, 8.842], [5.277, 7.773, 5.775], [3.845, 8.242, 6.343], [9.301, 0.424, 6.741], [5.127, 8.3, 10.325], [4.896, 7.31, 9.053], [1.675, 0.043, 8.928], [8.517, 4.153, 8.431], [9.757, 8.275, 7.474], [2.667, 0.768, 7.891], [8.535, 9.872, 10.413], [7.061, 2.027, 11.142], [5.709, 1.984, 12.066], [6.628, 7.547, 6.629], [4.452, 5.876, 9.744], [2.596, 10.485, 12.011], [4.038, 2.187, 10.034], [8.5, 2.007, 17.119], [4.367, 3.67, 6.346], [4.9, 8.247, 11.979], [10.161, 9.733, 10.644], [8.682, 2.156, 18.751], [7.922, 4.801, 11.4], [0.481, 7.753, 12.214], [2.022, 5.938, 6.178], [6.277, 7.185, 8.196], [8.355, 8.302, 10.947], [3.202, 4.806, 6.211], [3.911, 0.792, 6.881], [8.727, 9.536, 7.392], [6.557, 2.455, 9.65], [3.847, 7.892, 7.947], [0.545, 8.8, 13.538], [3.892, 2.138, 5.923], [4.679, 3.568, 7.935], [0.535, 7.675, 8.281], [0.061, 2.708, 6.472], [8.038, 3.166, 11.722], [7.195, 4.681, 5.973], [7.486, 8.92, 6.561], [1.434, 8.998, 8.525], [0.747, 5.16, 5.461], [6.32, 5.015, 17.302], [3.81, 9.864, 6.1], [0.04, 7.153, 9.744], [7.774, 0.568, 11.196], [6.125, 8.424, 12.953], [3.117, 1.525, 12.387], [7.202, 4.192, 7.511], [10.064, 4.243, 6.122], [6.337, 5.173, 11.496], [4.768, 5.446, 11.309], [5.148, 2.332, 8.863], [7.341, 6.294, 5.912], [0.371, 0.977, 8.727], [4.207, 2.445, 11.626], [2.247, 0.063, 10.433], [2.702, 7.331, 5.588], [9.688, 4.899, 7.574], [8.979, 2.593, 8.548], [5.714, 4.137, 5.495], [4.255, 6.7, 12.205], [3.983, 4.071, 11.79], [8.366, 4.888, 9.826], [9.943, 1.676, 7.596], [1.518, 8.122, 14.66], [5.21, 1.019, 7.877], [3.758, 9.39, 12.259], [9.97, 0.897, 24.697], [8.315, 9.827, 19.099], [1.291, 1.716, 18.939], [1.22, 3.291, 22.681], [2.973, 4.708, 23.162], [1.22, 2.045, 24.269], [8.226, 7.29, 24.272], [2.946, 5.777, 19.531], [6.472, 4.709, 23.162], [8.264, 3.11, 20.538], [4.399, 1.814, 18.661], [8.178, 8.402, 20.515], [6.444, 7.212, 20.764], [2.919, 0.473, 19.41], [1.348, 6.966, 18.993], [8.232, 8.539, 22.69], [6.41, 4.505, 21.0], [1.222, 5.818, 22.882], [9.973, 9.954, 23.175], [1.224, 8.54, 22.689], [1.197, 3.064, 20.528], [8.157, 7.026, 18.95], [9.976, 8.586, 24.652], [2.972, 8.588, 24.645], [8.221, 2.043, 24.267], [2.97, 3.34, 24.637], [4.154, 3.517, 15.931], [6.531, 5.773, 19.288], [9.971, 3.339, 24.642], [4.721, 0.57, 22.878], [10.027, 9.717, 21.004], [8.923, 3.182, 16.121], [6.419, 9.644, 21.081], [6.842, 1.809, 16.96], [4.74, 8.35, 20.526], [5.313, 3.233, 17.33], [4.723, 5.822, 22.874], [1.275, 4.474, 19.086], [6.469, 3.339, 24.633], [2.979, 4.457, 21.073], [2.97, 9.956, 23.171], [9.978, 5.792, 19.253], [2.976, 6.145, 24.69], [6.503, 2.051, 20.467], [8.224, 0.566, 22.883], [9.966, 7.22, 20.712], [3.0, 1.912, 20.857], [4.433, 9.619, 18.95], [2.971, 0.9, 24.693], [4.587, 4.325, 19.026], [1.219, 0.568, 22.884], [4.719, 3.296, 22.679], [6.471, 9.957, 23.171], [10.032, 4.457, 21.019], [6.473, 6.146, 24.69], [2.93, 9.736, 21.052], [8.227, 3.29, 22.681], [8.224, 5.819, 22.878], [10.016, 0.503, 19.189], [4.737, 3.003, 20.561], [4.72, 2.046, 24.263], [4.724, 7.292, 24.269], [9.972, 6.144, 24.695], [9.973, 4.706, 23.167], [1.236, 9.729, 19.011], [1.223, 7.291, 24.273], [9.978, 1.891, 20.775], [6.474, 8.588, 24.642], [2.978, 7.212, 20.932], [4.722, 8.544, 22.686], [6.469, 0.899, 24.691], [1.197, 8.356, 20.534], [8.124, 5.26, 15.914], [7.951, 7.118, 13.944], [7.324, 0.241, 14.413], [8.893, 5.671, 12.269], [4.374, 6.649, 15.613], [9.506, 0.728, 17.029], [8.266, 4.582, 19.189], [0.465, 7.086, 16.018], [6.363, 0.324, 18.89], [9.532, 9.014, 13.968], [10.042, 5.808, 17.176], [1.344, 2.762, 16.124], [4.65, 6.847, 18.991], [0.96, 4.671, 11.291]]}, "structure_after_r2SCAN": {"cell_angstrom": [10.5, 10.5, 30.0], "elements": "O O O Si O O Si O O Si Si Si O O Si Si O Si O Si O Si Si Si O O Si O Si O O O Si Si O O Si O O Si O O Si O O O O O O O O O O Si O Si Si O O Si O O O O O O O O Si O O O O O O O Hf Hf Hf Hf Hf Hf O Hf O Hf O O O O Hf O Hf O O O Hf O O Hf O O O O O O Hf Hf O O O O Hf Hf O O O O O O O O O O Hf O O O O O Hf Hf Hf Hf O Hf O Hf O O O O O Hf Hg Hg Cs O Cs O O Hg Hg O O Cs O Cs", "tags": "10010000100000111011110111110010001010000100001011110011000110000111010121122221211111121222112222112211111121212121211121222121221122221212122111111111111111", "positions_angstrom": [[1.126, 10.359, 12.902], [1.394, 6.51, 7.56], [8.62, 4.161, 5.303], [9.991, 8.132, 10.916], [8.257, 10.079, 8.842], [5.277, 7.773, 5.775], [3.845, 8.242, 6.343], [9.301, 0.424, 6.741], [5.02, 8.313, 10.34], [4.896, 7.31, 9.053], [1.675, 0.043, 8.928], [8.517, 4.153, 8.431], [9.757, 8.275, 7.474], [2.667, 0.768, 7.891], [8.515, 9.924, 10.408], [7.032, 2.044, 11.178], [5.677, 1.972, 12.086], [6.628, 7.547, 6.629], [4.451, 5.873, 9.709], [2.44, 10.529, 12.008], [4.036, 2.128, 10.021], [6.421, 3.467, 16.532], [4.367, 3.67, 6.346], [4.641, 8.224, 11.952], [10.137, 9.754, 10.6], [6.586, 3.785, 18.138], [7.856, 4.807, 11.399], [0.247, 7.91, 12.317], [2.022, 5.938, 6.178], [6.277, 7.185, 8.196], [8.318, 8.308, 10.838], [3.202, 4.806, 6.211], [3.911, 0.792, 6.881], [8.727, 9.536, 7.392], [6.541, 2.487, 9.679], [3.847, 7.892, 7.947], [0.07, 9.184, 13.427], [3.892, 2.138, 5.923], [4.679, 3.568, 7.935], [0.535, 7.675, 8.281], [0.061, 2.708, 6.472], [7.993, 3.201, 11.755], [7.195, 4.681, 5.973], [7.486, 8.92, 6.561], [1.434, 8.998, 8.525], [0.747, 5.16, 5.461], [4.09, 6.65, 16.808], [3.81, 9.864, 6.1], [0.077, 7.155, 9.77], [7.746, 0.592, 11.192], [5.803, 8.578, 12.978], [3.121, 1.486, 12.397], [7.202, 4.192, 7.511], [10.064, 4.243, 6.122], [6.285, 5.226, 11.475], [4.707, 5.42, 11.269], [5.148, 2.332, 8.863], [7.341, 6.294, 5.912], [0.371, 0.977, 8.727], [4.183, 2.412, 11.603], [2.222, 0.077, 10.425], [2.702, 7.331, 5.588], [9.688, 4.899, 7.574], [8.979, 2.593, 8.548], [5.714, 4.137, 5.495], [4.129, 6.655, 12.159], [3.971, 4.034, 11.736], [8.351, 4.893, 9.845], [9.943, 1.676, 7.596], [0.643, 8.703, 14.856], [5.21, 1.019, 7.877], [3.436, 9.274, 12.299], [7.755, 2.561, 24.199], [6.146, 11.411, 18.55], [-0.923, 3.342, 18.487], [-0.994, 4.954, 22.183], [0.758, 6.371, 22.664], [-0.994, 3.709, 23.771], [6.011, 8.953, 23.774], [0.758, 7.406, 19.055], [4.258, 6.372, 22.664], [6.054, 4.687, 20.011], [2.073, 3.433, 17.972], [5.972, 10.048, 20.037], [4.25, 8.869, 20.315], [0.725, 2.11, 18.883], [-0.864, 8.597, 18.445], [6.017, 10.203, 22.192], [4.195, 6.123, 20.532], [-0.993, 7.482, 22.384], [7.758, 11.618, 22.677], [-0.991, 10.203, 22.191], [-0.996, 4.696, 20.054], [5.933, 8.619, 18.476], [7.762, 10.25, 24.153], [0.757, 10.252, 24.147], [6.007, 3.706, 23.769], [0.755, 5.004, 24.139], [2.104, 5.028, 15.335], [4.291, 7.388, 18.942], [7.756, 5.002, 24.144], [2.506, 2.233, 22.38], [7.842, 11.372, 20.479], [6.97, 4.481, 15.402], [4.196, 11.321, 20.563], [4.756, 3.351, 16.326], [2.544, 10.021, 20.066], [3.149, 4.756, 16.82], [2.509, 7.486, 22.376], [-0.905, 6.107, 18.613], [4.255, 5.003, 24.135], [0.795, 6.091, 20.574], [0.755, 11.62, 22.673], [7.743, 7.419, 18.859], [0.762, 7.809, 24.192], [4.274, 3.698, 19.745], [6.009, 2.23, 22.385], [7.776, 8.877, 20.24], [0.826, 3.555, 20.32], [2.264, 11.249, 18.429], [0.757, 2.563, 24.195], [2.411, 5.937, 18.517], [-0.995, 2.231, 22.386], [2.504, 4.96, 22.18], [4.256, 11.621, 22.672], [7.801, 6.098, 20.499], [4.259, 7.81, 24.191], [0.734, 11.379, 20.532], [6.013, 4.954, 22.183], [6.01, 7.483, 22.38], [7.843, 2.107, 18.736], [2.533, 4.654, 20.081], [2.505, 3.709, 23.765], [2.51, 8.956, 23.77], [7.758, 7.808, 24.196], [7.758, 6.369, 22.668], [-0.94, 11.352, 18.483], [-0.991, 8.954, 23.775], [7.742, 3.542, 20.281], [4.26, 10.252, 24.144], [0.759, 8.858, 20.414], [2.508, 10.208, 22.188], [4.254, 2.563, 24.193], [-0.999, 10.022, 20.052], [5.984, 6.244, 16.068], [7.662, 7.484, 13.098], [6.563, 0.261, 14.892], [8.704, 5.747, 12.366], [3.244, 9.204, 15.868], [7.475, 2.222, 16.543], [6.02, 6.171, 18.664], [-0.97, 8.096, 15.989], [4.198, 1.874, 18.323], [8.991, 9.484, 13.472], [7.868, 7.296, 16.772], [-0.756, 4.467, 15.914], [2.478, 8.477, 18.532], [1.201, 5.074, 12.731]]}, "run_times": ["melt and quench of 2 cells with the learned potential PET-MAD, 64 runs (158 atoms): 2,548 to 8,130 s each on 4 vCPUs (AMD EPYC, Intel Xeon).", "r²SCAN relaxation, 119 runs (158 atoms): 164 to 1,508 s each on 16 vCPUs (AMD EPYC, Intel Xeon).", "HSE06 single point, 3 runs (158 atoms): 474 to 675 s each on 16 vCPUs (AMD EPYC)."]}